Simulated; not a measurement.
{"series": "Capture at the levels of S_O in bixbyite In₂O₃", "what_changes": "the charge", "about": "These values are gathered from the members' own records, and the series may have further members that aren't given here. A pair of members is compared in the methods that have both. The methods disagree on it if two put it in opposite orders, each by more than any stated margin, and it's otherwise too close to tell if one is within that margin. Signs are counted likewise. A percentage is null where the mean size is within the margin. Agreement between methods doesn't show that they're right.", "quantities": [{"quantity": "the level above the valence band, in eV", "methods_and_checks": ["DFT, in supercells of 120 to 224 sites, with the screened hybrid HSE06, r²SCAN with 1/ε∞ of exact exchange (DD-r²SCAN), the middle-range hybrid HISS and plain r²SCAN. Each has its own band edges and its own curves, along the line between the two charges' minima. A small v is a vacancy. HSE06's levels passed their lab check, missing 55 measured ones, mostly in Si, Ge and GaN, by 0.13 eV on average (10% of the gap), while HISS's and r²SCAN's failed it. HSE06's differences within a host missed by 0.14 eV, nearly their own mean size, its only three in oxides were about 0.4 eV too shallow, and no gate oxide or silicon nitride was checked."], "members": [{"member": "(+6/+5)", "note": "+5 is never the stable charge. Its own record has further notes. In S_O(+6), S has left its site. In S_O(+5), S has left its site. The search for starts, in HSE06 or r²SCAN, met a state well under its own lowest S_O(+6), at this charge or another, in which the host had rearranged further or another defect had formed. That state wasn't taken as a start.", "HSE06": 1.5, "DD-r²SCAN": 1.91, "HISS": 2.13, "r²SCAN": 0.45}, {"member": "(+2/+1)", "note": "+1 is never the stable charge. Its own record has further notes.", "HSE06": 2.08, "DD-r²SCAN": 2.46, "HISS": 2.71, "r²SCAN": 1.09}, {"member": "(+1/0)", "note": "+1 is never the stable charge.", "HSE06": 1.01, "DD-r²SCAN": 1.44, "HISS": 1.36}]}, {"quantity": "the mean of the two charges' relaxation energies, in eV", "methods_and_checks": ["DFT, in supercells of 120 to 224 sites, with the screened hybrid HSE06, r²SCAN with 1/ε∞ of exact exchange (DD-r²SCAN), the middle-range hybrid HISS and plain r²SCAN. Each has its own band edges and its own curves, along the line between the two charges' minima. A small v is a vacancy. These missed their lab check: 20 in HSE06, mostly in GaN, were too large by 0.17 eV on average (53% of their mean), as an offset and not a factor, though changes within a host were good to 28%."], "members": [{"member": "(+6/+5)", "note": "+5 is never the stable charge. Its own record has further notes. In S_O(+6), S has left its site. In S_O(+5), S has left its site. HSE06's, DD-r²SCAN's, HISS's and r²SCAN's rest on an extended curve. In r²SCAN the relaxation energy of S_O(+6) is from a calculated point that the curves leave out, where the carrier has partly spread.", "DD-r²SCAN": 3.0, "HISS": 3.29}, {"member": "(+2/+1)", "note": "+1 is never the stable charge. Its own record has further notes. HSE06's, DD-r²SCAN's, HISS's and r²SCAN's rest on an extended curve. In r²SCAN the relaxation energy of S_O(+2) is from a calculated point that the curves leave out, where the carrier has partly spread.", "DD-r²SCAN": 2.31, "HISS": 2.48}, {"member": "(+1/0)", "note": "+1 is never the stable charge. r²SCAN's rests on an extended curve.", "HSE06": 1.09, "DD-r²SCAN": 1.18, "HISS": 1.29, "r²SCAN": 0.81}]}, {"quantity": "the classical barrier to capturing an electron, in eV, where the level is in the gap and the curves give one under 2.5", "methods_and_checks": ["DFT, in supercells of 120 to 224 sites, with the screened hybrid HSE06, r²SCAN with 1/ε∞ of exact exchange (DD-r²SCAN), the middle-range hybrid HISS and plain r²SCAN. Each has its own band edges and its own curves, along the line between the two charges' minima. A small v is a vacancy. These missed their lab check: half of 16 in HSE06 were 0.12 to 2.3 eV where the measured activation energy is under 0.09, so a high one doesn't show that the real capture is slow."], "members": [{"member": "(+6/+5)", "note": "+5 is never the stable charge. Its own record has further notes. In S_O(+6), S has left its site. In S_O(+5), S has left its site. HSE06's is 0.2 to 0.4, by where the extension begins. DD-r²SCAN's and HISS's rest on an extended curve."}, {"member": "(+2/+1)", "note": "+1 is never the stable charge. Its own record has further notes. HSE06's is 0.2 to 0.4, by where the extension begins. DD-r²SCAN's and r²SCAN's rest on an extended curve."}, {"member": "(+1/0)", "note": "+1 is never the stable charge.", "HSE06": 0.01, "DD-r²SCAN": 0.06, "HISS": 0.05, "r²SCAN": 0.01}]}, {"quantity": "the classical barrier to capturing a hole, in eV, where the level is in the gap and the curves give one under 2.5", "methods_and_checks": ["DFT, in supercells of 120 to 224 sites, with the screened hybrid HSE06, r²SCAN with 1/ε∞ of exact exchange (DD-r²SCAN), the middle-range hybrid HISS and plain r²SCAN. Each has its own band edges and its own curves, along the line between the two charges' minima. A small v is a vacancy. These missed their lab check: half of 16 in HSE06 were 0.12 to 2.3 eV where the measured activation energy is under 0.09, so a high one doesn't show that the real capture is slow."], "members": [{"member": "(+6/+5)", "note": "+5 is never the stable charge. Its own record has further notes. In S_O(+6), S has left its site. In S_O(+5), S has left its site. r²SCAN's rests on an extended curve."}, {"member": "(+2/+1)", "note": "+1 is never the stable charge. Its own record has further notes.", "HSE06": 0.02, "DD-r²SCAN": 0.0, "HISS": 0.0}, {"member": "(+1/0)", "note": "+1 is never the stable charge. HSE06's, DD-r²SCAN's, HISS's and r²SCAN's rest on an extended curve.", "HSE06": 0.02, "HISS": 0.06, "r²SCAN": 0.02}]}]}